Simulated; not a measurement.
{"formula": "BaCoN3", "space_group": "Cmcm", "property": "relaxed structure and formation energy", "method": {"name": "r²SCAN", "program": "dft", "known_error": "On magnetic metals in our tests, it missed measured formation enthalpies by 0.08 eV per atom and volumes by 2% on average. Its competing phases and elements may have used any of our builds. Put on one zero, their energies agreed within 0.13 meV per atom in nine of ten, but about one magnetic run in fifty ended in another state."}, "notes": ["A learned potential took the relaxation's first steps, and DFT finished it. No distortion of lower symmetry was looked for, except any that an order of spins or orbitals brings, so the crystal may be unstable against one.", "The hull is built from a list of measured and predicted phases of these elements, in the same method. Most of those were relaxed by a learned potential and then loosely by DFT, which in a few left the potential's cell as it was.", "In our tests the cohesive energies of 22 transition metals missed by 0.4 eV per atom on average, and a compound carries its elements' errors in proportion.", "The states at the Fermi level are averaged over about 0.1 eV.", "A label such as N1 counts that element's sites, in the structure's order.", "The formation energy is relative to bcc Ba, ferromagnetic fcc Co (lower in r²SCAN than its usual form) and N₂ molecules.", "r²SCAN can give a metal moments that are too large, or that the real one lacks, and can choose the wrong order."], "caution": "Some of these results are doubtful; see the notes after them.", "structure": {"cell": {"a": 4.074, "b": 12.722, "c": 5.754}, "sites": [["Ba", "4c", 0, 0.3825, 0.25], ["Co", "4c", 0, 0.0861, 0.25], ["N", "4a", 0, 0, 0], ["N", "8g", 0.1478, 0.6812, 0.25]], "relaxed_in": "r²SCAN", "before_relaxation": {"source": "a calculated one from the Alexandria database", "space_group": "Cmcm", "cell": {"a": 4.08, "b": 12.885, "c": 5.813}, "sites": [["Ba", "4c", 0, 0.3819, 0.25], ["Co", "4c", 0, 0.084, 0.25], ["N", "4a", 0, 0, 0], ["N", "8g", 0.1493, 0.681, 0.25]]}}, "values": {"formation_energy_eV_per_atom": -0.395, "energy_above_hull_meV_per_atom": 19, "cohesive_energy_eV_per_atom": 4.62, "band_gap_eV": 0.0, "states_at_fermi_level_per_eV_per_atom": 0.19, "unenhanced_sommerfeld_coefficient_mJ_per_K2_per_mol_of_atoms": 0.44, "density_g_per_cm3": 5.31, "volume_Å3_per_atom": 14.91, "magnetic_order": "antiferromagnetic", "kind_of_order_is_decided_in_this_method": false, "net_moment_μB_per_formula_unit": 0.0, "dimensions_of_bonding": 3, "is_polar": false, "nearest_neighbours_Å": {"N–N": 1.2, "Co–N": 1.81, "Ba–N": 2.91}, "neighbours": {"Ba": "10 N (4 at 2.91, 2 at 2.93 and 4 at 3.05 Å) [2 more N at 3.68 Å]", "Co": "4 N (2 at 1.81 and 2 at 1.88 Å) [CoN₄ tetrahedron, angles 100 to 113°]", "N1": "2 Co at 1.81 Å (180° apart) and 4 Ba at 2.91 Å", "N2": "1 N at 1.20 Å, 1 Co at 1.88 Å (N–N–Co 140°) and 3 Ba (1 at 2.93 and 2 at 3.05 Å)"}, "shortest_distances_of_other_pairs_Å": {"Ba–Co": 3.3, "Co–Co": 3.62}, "lowest_mixture_of_other_formulas": [{"formula": "BaN2", "space_group": "C2/c", "share_of_atoms": 0.6, "formation_energy_eV_per_atom": -0.68, "structure_is_from": "the Materials Project"}, {"formula": "N2", "space_group": "Pa-3", "share_of_atoms": 0.2, "formation_energy_eV_per_atom": -0.016, "structure_is_from": "the Materials Project"}, {"formula": "Co", "share_of_atoms": 0.2}], "energy_above_that_mixture_meV_per_atom": 16}, "notes_on_the_results": {"notes": ["Through its 10 N, Ba shares edges with 10 Ba and 7 Co, and corners with 4 Ba. Through its 4 N, Co shares edges with 7 Ba, and corners with 2 Co (Co–N–Co 180°).", "The crystal lies 19 meV per atom above another structure of this formula, one from Alexandria in space group C2/m. That structure has a formation energy of −0.414 eV per atom and 18.8 Å³ per atom, and is listed with 10 atoms in its primitive cell. On its own mesh of k-points, that structure's gap is 0.6 eV in r²SCAN (a full calculation may find another magnetic order, and a gap that differs by about 1 eV).", "The magnetic order is undecided, since the lowest states are too close to rank with confidence.", "It has no gap, as the valence and conduction bands overlap, by at least 0.40 eV.", "Its bands, in r²SCAN, touch or overlap only slightly, and that functional can close a real gap."]}, "run_times": {"relaxation_and_ground_state": ["The learned potential PET-OMat, first guess at the structure, which DFT may not use (10 atoms): 8 s on 4 vCPUs (Intel Xeon).", "r²SCAN single point, 6 runs (10 atoms): from 11 s (72 k-points, spin-polarised) to 41 s (320 k-points, spin-polarised, light settings) on 4 vCPUs (Intel Xeon), summing to 2.7 min.", "r²SCAN single point, 18 runs (spin-polarised): from 7 s (10 atoms, 420 k-points, light settings) to 25 s (20 atoms, 288 k-points) on 16 vCPUs, summing to 4.3 min.", "r²SCAN relaxation, 4 runs: from 9 s (10 atoms, 270 k-points, 7 steps) to 34 s (20 atoms, 162 k-points, spin-polarised, 7 steps) on 16 vCPUs (AMD EPYC), summing to 86 s.", "r²SCAN single point with band energies, 3 runs (20 atoms, 288 k-points, spin-polarised): from 19 s (bands at 17 k-points) to 46 s (bands at 156 k-points) on 16 vCPUs (AMD EPYC), summing to 93 s.", "Together these used 2.1 vCPU-hours."]}}